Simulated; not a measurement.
{"material": "amorphous Si₇₆B₂₄ oxynitride with 62% N", "nominal_atomic_percent": {"B": 9.86, "N": 36.54, "O": 22.39, "Si": 31.21}, "how_its_cells_were_made": "The learned potential PET-MAD-S 1.6 cooled 6 melts of about 100 atoms (starting temperature 3800 to 4400 K) at 110 to 120 K/ps, with its pressure corrected to DFT's, to 45% of their starting temperature, and then to 300 K in a few ps. VASP, in r²SCAN+rVV10 without spin, then relaxed each glass's atoms and volume at 0 K. Springs kept the hot anions from pairing. So fast a quench leaves more disorder than a real glass has, and the composition may really crystallise or unmix.", "caution": "Some of these results are doubtful; see the notes after them.", "cell": "Number 5 of 6. One cell's values scatter about the glass's.", "atoms_in_the_cell": {"B": 10, "N": 36, "O": 23, "Si": 31}, "structure": {"method": "A learned potential's quench, last relaxed in r²SCAN+rVV10 by our DFT code.", "cubic_cell_side_angstrom": 10.597, "positions_angstrom": {"B": [[5.44, 6.55, 0.75], [9.3, 7.41, 5.43], [7.39, 5.25, 2.64], [1.09, 9.82, 8.94], [4.56, 0.29, 3.44], [10.5, 6.53, 0.69], [7.24, 8.63, 5.97], [2.4, 9.78, 4.45], [3.52, 5.63, 10.44], [9.67, 1.23, 2.39]], "N": [[7.82, 4.56, 1.44], [2.18, 9.05, 9.49], [10.54, 5.1, 0.33], [10.53, 6.67, 5.72], [2.32, 10.48, 5.68], [9.56, 0.5, 3.59], [0.91, 9.36, 7.58], [2.59, 4.64, 9.93], [7.8, 5.42, 9.16], [0.96, 4.41, 7.32], [3.69, 8.06, 7.17], [2.37, 3.99, 1.88], [3.21, 10.4, 3.48], [7.66, 1.72, 5.13], [4.12, 4.5, 3.58], [8.13, 9.24, 2.15], [5.86, 3.35, 8.71], [5.84, 3.84, 5.99], [6.36, 7.54, 0.61], [7.6, 9.63, 4.96], [3.93, 2.41, 7.46], [6.38, 1.23, 7.15], [9.82, 0.54, 1.1], [1.04, 7.37, 0.99], [7.24, 1.44, 1.24], [4.8, 0.31, 1.92], [1.66, 8.54, 4.03], [3.12, 8.5, 1.6], [9.09, 6.93, 0.64], [8.1, 7.43, 6.29], [1.42, 1.69, 6.97], [3.88, 5.23, 7.52], [4.58, 5.49, 0.87], [1.61, 6.64, 8.13], [1.59, 6.13, 3.33], [6.09, 9.25, 6.57]], "O": [[5.14, 6.29, 5.34], [2.02, 0.39, 1.03], [8.17, 3.36, 7.4], [5.17, 1.11, 9.94], [5.02, 2.92, 1.31], [1.82, 3.7, 4.82], [4.0, 0.06, 7.72], [7.51, 7.99, 8.73], [9.73, 6.55, 8.19], [7.5, 6.61, 2.81], [9.89, 0.26, 6.08], [9.46, 8.13, 4.24], [5.19, 9.02, 9.21], [3.47, 6.93, 10.01], [5.3, 0.56, 4.53], [8.41, 3.15, 10.12], [6.74, 4.6, 3.65], [2.54, 6.39, 5.62], [9.41, 2.6, 2.25], [0.85, 2.56, 0.1], [10.14, 2.77, 5.37], [0.47, 0.3, 9.44], [7.51, 9.88, 10.31]], "Si": [[5.46, 4.8, 4.64], [0.31, 6.02, 7.25], [3.93, 6.55, 6.4], [5.26, 1.67, 8.39], [8.17, 6.76, 7.99], [8.75, 5.3, 0.08], [6.6, 8.64, 9.85], [3.22, 10.2, 1.81], [7.51, 3.78, 8.83], [4.84, 3.85, 7.39], [8.17, 2.89, 1.18], [2.31, 5.08, 8.26], [8.19, 10.56, 1.01], [1.32, 7.02, 4.77], [5.55, 1.43, 0.91], [7.07, 2.64, 6.39], [7.89, 7.64, 1.61], [0.82, 0.11, 6.53], [3.04, 1.11, 6.78], [2.17, 8.2, 7.97], [4.12, 4.1, 1.9], [2.4, 7.98, 0.13], [9.29, 1.42, 5.06], [0.67, 0.96, 0.3], [1.86, 7.66, 2.51], [8.74, 9.53, 3.75], [2.34, 4.58, 3.54], [4.83, 9.22, 7.62], [1.36, 4.06, 0.45], [0.94, 3.14, 6.14], [6.54, 0.25, 5.64]]}}, "density": {"method": "The volume that VASP's r²SCAN+rVV10 gave after the learned potential's quench.", "known_error": "It was 4% from the measured density (root mean square) in 45 oxide glasses and dense films.", "g_per_cm3": 2.58}, "thermal_conductivity": {"method": "Calculated by the harmonic theory of Allen and Feldman, in r²SCAN+rVV10 without spin, by our plane-wave PAW DFT code. That relaxed the cell's atoms again at its volume, to 0.003 eV/Å, and found its force constants by perturbation theory, at 500 eV and Γ. They were interpolated to 4×4×4 wavevectors, with the long-ranged forces of the Born charges. A mode's diffusivity sums its couplings to the others by the heat flux, and we gave that sum's delta function a Gaussian's standard deviation of 1.9 meV, which is four spacings of the lower half of the modes. The modes have Bose–Einstein statistics, and the structure is frozen at every temperature. Anharmonicity, the long free paths of sound waves, any electrons' heat and a film's interfaces are left out.", "known_error": "It usually reads low, and it failed its check on films. For about 55 bulk oxide glasses at room temperature, it gave a median 0.8 of the measured value, and 0.65 to 1.1 for eight in ten. About a quarter of those were measured as diffusivities, which we multiplied by our own heat capacities. For 19 oxide and nitride films the median was 0.8 too, but that range was 0.5 to 1.6, and it predicted the changes between one laboratory's films no better than assuming none. In–Zn and In–Ga–Zn oxides read 0.45 to 0.75, and no oxide of Hf or Zr could be checked. Other temperatures are nearly unchecked, and the cold values can be much lower still, as Si₃N₄'s was at 100 K.", "cautions": ["Some of these results are doubtful; see the notes after them."], "at_300_k_w_per_m_k": 1.14, "along_x_y_and_z_at_300_k_w_per_m_k": [1.04, 1.2, 1.17], "by_temperature_w_per_m_k": {"100 K": 0.449, "150 K": 0.694, "200 K": 0.883, "250 K": 1.03, "300 K": 1.14, "400 K": 1.29, "500 K": 1.38, "600 K": 1.44}, "notes_on_the_results": {"cautions": ["In this cell, halving or doubling the Gaussian changes the value at 100 K by 11%."]}}, "dielectric_response": {"method": "Perturbation theory in r²SCAN+rVV10 by our DFT code, on a shifted 2×2×2 mesh, with the ions' part from the harmonic modes at Γ. One soft mode can dominate that part in a cell.", "known_error": "These weren't themselves checked against measurements. In 356 oxide cells both constants were a median 2% above those of a method in VASP, whose static constant erred by about 25% against measured oxides. That one was 1.6 to 1.8 times too high for five of nine films with much La or Zr, and only 0.4 to 0.6 of the four highest measured constants, those of Nb₂O₅, SrTa₂O₆, LaLuO₃ and a bismuth borate.", "electronic_dielectric_constant": 3.17, "static_dielectric_constant": 6.16, "mean_born_charges_e": {"B": 2.05, "N": -2.17, "O": -1.89, "Si": 3.26}}, "notes_on_the_results": {"caution": ["In this cell, as last relaxed in r²SCAN+rVV10 by our DFT code, boron has only two neighbours within 2 Å at 1 of 10 sites. The learned potential's fast quench often leaves such atoms, which a real glass needn't have. In r²SCAN+rVV10, cells with them typically have a harmonic mode at 1,800 to 2,100 cm⁻¹, which cells without them lack."]}, "run_times": ["r²SCAN+rVV10 relaxation, perturbation theory with a field and Allen–Feldman sums in our DFT code (100 atoms): 344 s on 16 vCPUs (AMD EPYC)."]}